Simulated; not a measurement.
{"formula": "MgSi(BO3)2", "space_group": "R-3", "property": "orbital make-up of the electronic states", "method": {"name": "r²SCAN, with Löwdin's projections of the states", "program": "our DFT code", "known_error": "In our tests on 61 crystals, our DFT code and VASP agreed within 0.05 eV on a centre and 1 point on a share nine times in ten, but another choice of orbitals often changes a share by 10 to 60% of itself, and typically moves a centre by 0.1 eV, or by 0.3 for an early metal's d and 0.7 for a metal's p."}, "notes": ["Our DFT code projects the states on free atoms' orbitals, made orthogonal by Löwdin's method, and our own script averages over energy, so counts and shares are approximate.", "A shell's centre is the mean energy of the middle 80% of its filled states, over all its element's atoms, and its marks are the means around their 10% and 90% points. Its count includes its share of the bonds, so a formally empty shell has one too.", "What a shell has below the lowest energy that is counted, as in the 2s bands of N, O and F, is left out, so its count can be short.", "Energies are from the valence-band top, and states are counted down to −12 eV. A shell may have gaps between its marks, so its centre is a mean and needn't be a level. Weight in a distant band can pull a mark far out, and the centre too.", "The shares of the highest filled and the lowest empty state are means over any states that are degenerate with them. Those within 0.3 eV can differ, since a flatter band nearby can outweigh that state.", "The rest of the states lies in shells that aren't named, such as most elements' outer s, or in no orbital, as between the atoms. Most metals' empty p shells aren't projected on, so their neighbours' counts and shares take in part of that weight.", "The remaining notes are on the crystal's structure and ground state.", "The gap in r²SCAN is typically 20 to 30% too narrow, by our tests."], "structure": {"cell": {"a": 4.486, "c": 14.096}, "sites": [["Mg", "3a", 0, 0, 0], ["Si", "3b", 0, 0, 0.5], ["B", "6c", 0, 0, 0.2388], ["O", "18f", 0.0106, 0.3794, 0.9079]], "relaxed_in": "r²SCAN", "starting_structure": "a calculated one from the Alexandria database"}, "values": {"filled_shells": {"Si 3p": {"electrons_per_atom": 1.0, "centre_eV": -5.84, "lower_mark_eV": -7.3, "upper_mark_eV": -2.7}, "B 2p": {"electrons_per_atom": 1.0, "centre_eV": -4.9, "lower_mark_eV": -7.0, "upper_mark_eV": -2.0}, "O 2p": {"electrons_per_atom": 5.1, "centre_eV": -3.08, "lower_mark_eV": -6.9, "upper_mark_eV": -0.5}}, "shares_within_0.3_eV_of_the_valence_band_top_percent": {"O 2p": 97, "B 2p": 1, "the rest": 2}, "shares_within_0.3_eV_of_the_conduction_band_bottom_percent": {"B 2p": 57, "O 2p": 12, "Si 3p": 1, "the rest": 30}, "shares_of_the_highest_filled_state_percent": {"O 2p": 99, "the rest": 1}, "shares_of_the_lowest_empty_state_percent": {"B 2p": 55, "O 2p": 12, "the rest": 33}}, "ground_state": {"method": "r²SCAN", "program": "our DFT code", "energy_above_hull_meV_per_atom": 61, "magnetic_order": "none"}, "run_times": {"this_property": ["Our DFT code, r²SCAN single point with density of states (10 atoms, 7×7×7 k-mesh, 15×15×15 k-mesh for the density of states): 11 s on 16 vCPUs (AMD EPYC)."]}}